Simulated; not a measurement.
{"material": "amorphous SiO₂/largely crystalline HfO₂ with an oxide layer of 75% Zr and 25% Lu", "family": "dipole layers between amorphous silica and largely crystalline hafnia", "design": {"dopant": "Zr", "codopant": "Lu", "share": 25}, "added_cations_1e14_per_cm2": {"Lu": 1.81, "Zr": 5.44}, "method": "Learned potentials made this structure. NEP89 quenched the two films, and PET-MAD relaxed them, and then, with every mass set to 25 u, melted the middle of the stack at 5000 K, held it at 3200 K for 4.5 ps, cooled it to 1400 K in 9 ps and then to 100 K, and relaxed it. r²SCAN at 500 eV (PAW, Γ point, dipole correction) then relaxed it for up to 12 steps, towards 0.12 eV/Å. Atoms tagged 0 stayed where the potentials put them, and those tagged 2 moved as one body. The undoped stacks' and crystalline oxides' values were calculated beforehand in the DFT code, with the same PAW files. A threshold shift is the vacuum step of a blank, which is the same stack with a layer of HfO₂, less this stack's.", "check_against_measurements": "This method missed its check: for six elements, differences between mean shifts were 0.32 V off, where 0.25 was allowed and predicting no change gives 0.44. That supports a large change's direction, and not its size. The other quantities are unchecked. No measured shift was compared for Lu. No measured shift was compared for Zr.", "limits": "There is no silicon channel, gate metal or fixed charge, and the layer was put at the interface by hand. The potentials have no explicit long-range electrostatics. PET-MAD's energies favour large dipoles more than r²SCAN's do, so it probably exaggerates differences between layers. The slab's free faces can set its gap. The melt's height is fixed by an assumed volume for each oxide, which the added thickness mostly repeats.", "note": "This is one small glass. Its step scatters from glass to glass by 0.6 to 1.2 V, depending on the layer, so only the mean of many is a prediction. A state's shares are as the DFT code divides it among the atoms, and another division would give other shares.", "zero_of_the_shifts": "The blank only adds HfO₂ to HfO₂, which should shift nothing, yet its vacuum step lies 0.26 ± 0.05 V from that of the stack with no layer, for an unknown cause. So the zero of these shifts is unsure by about that much, and those from the blank were mostly more negative than the measured ones. This layer's mean shift is negative from the blank and positive from the stack with no layer, so the calculation doesn't show which way it moves a threshold.", "threshold_shift_of_all_cells_V": {"mean": -0.093, "standard_error": 0.061, "cells": 127, "mean_from_the_stack_with_no_layer": 0.165}, "r2SCAN": {"vacuum_step_hafnia_less_silica_eV": -1.439, "slab_gap_eV": 4.197, "highest_filled_state_shares": {"Si": 0.02, "O": 0.89, "Hf": 0.02, "Zr": 0.01, "Lu": 0.06}, "lowest_empty_state_shares": {"Si": 0.0, "O": 0.39, "Hf": 0.6, "Zr": 0.01, "Lu": 0.0}, "threshold_shift_V": -0.187, "largest_force_left_eV_per_angstrom": 0.065, "dopants": {"Lu": {"effective_coordination_number": 4.44, "oxygen_bond_angstrom": 2.12, "share_of_its_oxygens_on_Si": 0.6, "share_of_its_oxygens_on_Hf": 0.2}, "Zr": {"effective_coordination_number": 5.53, "oxygen_bond_angstrom": 2.097, "share_of_its_oxygens_on_Si": 0.29, "share_of_its_oxygens_on_Hf": 0.64}}, "Si_O_Si_bridges": 42, "oxygens_on_one_Si": 12, "O_O_bonds": 0}, "structure_from_the_learned_potentials": {"cell_angstrom": [10.5, 10.5, 29.0], "elements": "Si Si O O Si O O Si O Si Si Si O O O O Si Si O O O O Si O O O O O Si O Si O O O O O Si O Si O Si O O O O O O O O O Si O Si Si Si Si O Si O O O O O Si Si O O O O O O Si O O O O O O Hf O O O O O Hf O O Hf O Hf O O Hf O O O Hf Hf O Hf Hf O O Hf O O O O Hf Hf O Hf Hf Hf O O O O Hf O O O O O O O Hf O Hf Hf O O Hf O O O O Hf Hf Hf O Hf O O O O O O O Zr Zr O O O Lu O O Lu Zr O O Zr Zr O O O Zr", "tags": "10011110111001011101001010100101101010011100011111101000111000010011101011221221211222222111112112122221121222212121111222111111212221212121112211111111111111111111111", "positions_angstrom": [[9.618, 3.03, 13.533], [10.06, 7.42, 6.287], [2.42, 7.739, 7.425], [3.559, 8.219, 9.832], [0.513, 0.515, 14.549], [0.6, 3.407, 9.45], [7.744, 0.169, 13.372], [6.4, 3.985, 6.833], [6.957, 0.267, 10.878], [4.356, 3.11, 11.253], [7.792, 9.929, 11.99], [7.18, 6.887, 5.98], [9.618, 8.591, 7.338], [4.977, 1.82, 10.49], [2.889, 2.609, 8.349], [0.568, 9.33, 9.443], [10.436, 4.075, 10.739], [7.545, 4.325, 9.65], [6.654, 5.325, 5.89], [0.846, 5.327, 11.255], [2.307, 5.9, 5.629], [6.117, 7.909, 5.25], [1.129, 4.647, 15.374], [0.992, 3.598, 6.823], [4.014, 4.17, 10.048], [8.722, 7.001, 5.421], [9.351, 9.802, 11.482], [6.251, 1.048, 8.397], [8.091, 9.01, 7.703], [0.279, 3.983, 14.189], [3.432, 8.661, 8.275], [1.671, 0.818, 10.617], [0.027, 7.762, 16.891], [0.709, 1.144, 8.27], [7.371, 2.772, 10.114], [4.889, 4.062, 7.402], [0.494, 6.84, 11.721], [2.571, 5.163, 8.104], [4.986, 8.916, 5.875], [7.005, 6.075, 13.421], [1.512, 0.104, 9.181], [9.853, 1.562, 14.143], [0.806, 8.001, 5.382], [0.138, 6.085, 7.047], [6.625, 2.439, 6.252], [4.629, 5.89, 14.391], [10.043, 3.066, 11.937], [6.704, 5.507, 10.29], [1.702, 0.737, 13.44], [9.034, 4.767, 10.249], [3.293, 8.409, 11.441], [2.778, 10.134, 8.268], [9.68, 8.982, 10.139], [1.266, 2.675, 8.158], [3.678, 4.028, 8.469], [6.469, 0.862, 6.772], [1.79, 7.792, 11.766], [2.483, 0.854, 12.028], [8.067, 3.47, 13.783], [7.447, 4.266, 8.032], [7.717, 10.283, 6.716], [4.834, 8.659, 7.481], [3.55, 8.438, 5.188], [6.435, 1.458, 9.954], [1.484, 5.181, 6.878], [7.299, 7.582, 7.466], [3.145, 2.348, 12.053], [8.295, 9.198, 9.291], [7.72, 4.392, 20.11], [5.354, 0.035, 5.847], [4.391, 7.638, 12.304], [2.321, 7.546, 5.81], [2.874, 9.667, 18.199], [10.158, 4.608, 19.617], [3.674, 4.365, 23.761], [6.119, 7.859, 23.808], [8.171, 0.835, 20.035], [6.439, 6.107, 21.996], [7.556, 0.86, 22.276], [5.945, 4.092, 16.15], [3.718, 6.104, 21.8], [0.399, 9.954, 18.754], [2.538, 7.89, 20.118], [8.973, 9.607, 21.8], [7.556, 4.358, 22.282], [8.927, 7.86, 23.757], [3.673, 0.86, 23.752], [2.307, 7.856, 22.278], [6.114, 0.855, 23.801], [1.239, 4.188, 18.503], [2.841, 8.07, 16.386], [0.062, 9.46, 14.43], [9.185, 9.432, 19.671], [4.936, 2.52, 14.436], [8.92, 0.862, 23.753], [5.247, 0.74, 19.816], [1.402, 8.082, 18.249], [10.221, 6.107, 23.385], [7.841, 7.914, 20.194], [2.307, 4.359, 22.282], [4.972, 9.605, 23.38], [6.438, 2.61, 21.994], [1.193, 9.608, 21.998], [4.196, 2.774, 16.25], [7.727, 2.648, 18.166], [6.118, 4.354, 23.812], [1.402, 6.219, 15.094], [8.966, 2.613, 21.8], [4.97, 6.106, 23.388], [2.304, 0.859, 22.281], [3.717, 2.615, 21.802], [8.84, 6.187, 19.713], [7.559, 7.857, 22.282], [3.958, 2.501, 19.737], [1.188, 6.107, 21.991], [0.252, 2.25, 18.763], [9.988, 6.821, 12.995], [8.017, 9.616, 18.039], [9.039, 2.757, 19.662], [8.925, 4.365, 23.758], [3.72, 9.605, 21.796], [1.187, 2.608, 21.991], [2.595, 0.985, 20.093], [3.45, 0.92, 16.414], [5.069, 4.352, 19.831], [2.531, 4.283, 20.173], [1.644, 0.898, 17.94], [5.493, 9.389, 18.005], [10.22, 9.607, 23.387], [3.807, 6.053, 19.632], [0.869, 7.855, 23.808], [0.863, 0.859, 23.81], [4.969, 2.608, 23.387], [5.04, 7.6, 19.773], [0.868, 4.355, 23.808], [7.567, 6.17, 18.049], [3.676, 7.858, 23.75], [4.185, 9.382, 19.75], [10.218, 2.608, 23.385], [7.066, 7.96, 17.196], [2.702, 2.765, 18.045], [6.647, 0.804, 18.284], [6.443, 9.606, 21.988], [8.966, 6.11, 21.8], [6.201, 0.657, 16.353], [0.342, 4.385, 16.751], [5.217, 2.511, 18.053], [5.432, 7.657, 16.029], [4.944, 9.546, 14.395], [4.256, 9.562, 16.369], [10.077, 7.687, 15.009], [7.141, 8.42, 12.165], [2.153, 6.082, 18.209], [4.614, 5.626, 17.726], [7.957, 6.519, 11.614], [8.094, 7.866, 15.529], [3.378, 9.987, 11.875], [6.099, 0.784, 14.331], [5.681, 7.623, 13.794], [10.278, 7.59, 19.515], [2.73, 4.172, 15.7], [6.157, 4.295, 14.032], [6.329, 4.361, 18.203], [9.869, 7.408, 10.577], [5.358, 3.844, 12.258], [0.884, 0.786, 16.109], [3.567, 6.236, 16.056]]}, "structure_after_r2SCAN": {"cell_angstrom": [10.5, 10.5, 29.0], "elements": "Si Si O O Si O O Si O Si Si Si O O O O Si Si O O O O Si O O O O O Si O Si O O O O O Si O Si O Si O O O O O O O O O Si O Si Si Si Si O Si O O O O O Si Si O O O O O O Si O O O O O O Hf O O O O O Hf O O Hf O Hf O O Hf O O O Hf Hf O Hf Hf O O Hf O O O O Hf Hf O Hf Hf Hf O O O O Hf O O O O O O O Hf O Hf Hf O O Hf O O O O Hf Hf Hf O Hf O O O O O O O Zr Zr O O O Lu O O Lu Zr O O Zr Zr O O O Zr", "tags": "10011110111001011101001010100101101010011100011111101000111000010011101011221221211222222111112112122221121222212121111222111111212221212121112211111111111111111111111", "positions_angstrom": [[9.624, 3.044, 13.491], [10.06, 7.42, 6.287], [2.42, 7.739, 7.425], [3.571, 8.211, 9.824], [0.506, 0.52, 14.505], [0.607, 3.412, 9.44], [7.799, 0.185, 13.365], [6.4, 3.985, 6.833], [6.97, 0.271, 10.88], [4.361, 3.107, 11.238], [7.823, 9.942, 11.986], [7.18, 6.887, 5.98], [9.618, 8.591, 7.338], [4.982, 1.813, 10.48], [2.889, 2.609, 8.349], [0.579, 9.329, 9.428], [10.44, 4.078, 10.72], [7.548, 4.315, 9.647], [6.654, 5.325, 5.89], [0.853, 5.327, 11.232], [2.307, 5.9, 5.629], [6.117, 7.909, 5.25], [1.134, 4.691, 15.292], [0.992, 3.598, 6.823], [4.012, 4.171, 10.043], [8.722, 7.001, 5.421], [9.374, 9.807, 11.463], [6.251, 1.048, 8.397], [8.091, 9.01, 7.703], [0.276, 4.025, 14.117], [3.432, 8.661, 8.275], [1.661, 0.831, 10.602], [0.052, 7.812, 16.801], [0.709, 1.144, 8.27], [7.384, 2.763, 10.108], [4.889, 4.062, 7.402], [0.501, 6.84, 11.684], [2.571, 5.163, 8.104], [4.986, 8.916, 5.875], [7.025, 6.097, 13.38], [1.514, 0.108, 9.173], [9.865, 1.595, 14.136], [0.806, 8.001, 5.382], [0.138, 6.085, 7.047], [6.625, 2.439, 6.252], [4.657, 5.899, 14.358], [10.048, 3.054, 11.901], [6.7, 5.49, 10.29], [1.702, 0.746, 13.41], [9.04, 4.768, 10.226], [3.296, 8.41, 11.426], [2.778, 10.134, 8.268], [9.692, 8.987, 10.119], [1.266, 2.675, 8.158], [3.678, 4.028, 8.469], [6.469, 0.862, 6.772], [1.792, 7.794, 11.748], [2.48, 0.858, 12.002], [8.078, 3.485, 13.73], [7.447, 4.266, 8.032], [7.717, 10.283, 6.716], [4.834, 8.659, 7.481], [3.55, 8.438, 5.188], [6.444, 1.455, 9.95], [1.484, 5.181, 6.878], [7.299, 7.582, 7.466], [3.146, 2.35, 12.03], [8.299, 9.205, 9.286], [7.745, 4.406, 20.008], [5.354, 0.035, 5.847], [4.399, 7.645, 12.286], [2.321, 7.546, 5.81], [2.901, 9.699, 18.105], [10.179, 4.625, 19.518], [3.712, 4.383, 23.663], [6.158, 7.877, 23.711], [8.191, 0.852, 19.938], [6.477, 6.125, 21.899], [7.594, 0.878, 22.179], [5.995, 4.087, 16.079], [3.757, 6.122, 21.703], [0.433, 9.974, 18.7], [2.566, 7.912, 20.022], [9.011, 9.625, 21.702], [7.595, 4.376, 22.185], [8.965, 7.878, 23.66], [3.711, 0.878, 23.654], [2.346, 7.874, 22.181], [6.153, 0.873, 23.704], [1.26, 4.218, 18.408], [2.855, 8.099, 16.302], [0.038, 9.476, 14.349], [9.206, 9.447, 19.573], [4.93, 2.56, 14.38], [8.959, 0.88, 23.655], [5.271, 0.765, 19.733], [1.427, 8.109, 18.155], [10.259, 6.125, 23.288], [7.866, 7.929, 20.098], [2.346, 4.377, 22.185], [5.011, 9.623, 23.282], [6.476, 2.628, 21.897], [1.231, 9.626, 21.901], [4.2, 2.813, 16.186], [7.766, 2.662, 18.067], [6.156, 4.372, 23.714], [1.412, 6.26, 15.013], [9.005, 2.631, 21.703], [5.008, 6.124, 23.29], [2.343, 0.877, 22.183], [3.756, 2.633, 21.704], [8.86, 6.203, 19.614], [7.598, 7.875, 22.184], [3.99, 2.529, 19.646], [1.227, 6.125, 21.894], [0.28, 2.284, 18.67], [9.981, 6.822, 12.946], [8.047, 9.631, 17.942], [9.066, 2.777, 19.563], [8.963, 4.383, 23.66], [3.759, 9.623, 21.698], [1.226, 2.626, 21.893], [2.618, 1.009, 19.998], [3.483, 0.954, 16.326], [5.104, 4.368, 19.747], [2.555, 4.311, 20.076], [1.664, 0.918, 17.879], [5.512, 9.431, 17.928], [10.258, 9.625, 23.29], [3.842, 6.069, 19.533], [0.908, 7.873, 23.71], [0.902, 0.877, 23.712], [5.008, 2.626, 23.289], [5.063, 7.622, 19.66], [0.906, 4.373, 23.711], [7.586, 6.186, 17.952], [3.715, 7.876, 23.653], [4.207, 9.408, 19.656], [10.257, 2.626, 23.287], [7.068, 7.984, 17.134], [2.726, 2.794, 17.957], [6.676, 0.826, 18.192], [6.482, 9.624, 21.891], [9.005, 6.128, 21.702], [6.238, 0.671, 16.262], [0.34, 4.45, 16.672], [5.246, 2.526, 17.974], [5.433, 7.689, 15.974], [4.971, 9.571, 14.325], [4.27, 9.592, 16.29], [10.06, 7.705, 14.94], [7.165, 8.444, 12.162], [2.192, 6.108, 18.106], [4.639, 5.616, 17.632], [7.967, 6.535, 11.576], [8.079, 7.884, 15.466], [3.371, 9.99, 11.846], [6.1, 0.826, 14.236], [5.702, 7.642, 13.764], [10.289, 7.6, 19.387], [2.722, 4.206, 15.621], [6.174, 4.317, 13.983], [6.37, 4.368, 18.115], [9.886, 7.41, 10.534], [5.39, 3.833, 12.216], [0.897, 0.757, 16.061], [3.561, 6.264, 15.993]]}, "run_times": ["melt and quench of 2 cells with the learned potential PET-MAD, 64 runs (167 atoms): 2,313 to 8,141 s each on 4 vCPUs (AMD EPYC, Intel Xeon).", "r²SCAN relaxation, 128 runs (167 atoms): 123 to 738 s each on 16 vCPUs (AMD EPYC, Intel Xeon).", "HSE06 single point, 4 runs (167 atoms): 659 to 696 s each on 16 vCPUs (AMD EPYC)."]}